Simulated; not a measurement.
{"formula": "Yb(IO3)3", "space_group": "P2_1/c", "property": "electric field gradients and quadrupole couplings", "method": {"name": "r²SCAN", "program": "dft", "known_error": "In our tests on 74 crystals, none a known magnet or with a U, 83 quadrupole couplings lay typically 10% from the measured ones, but small ones can be far off, and in four salts with nearly degenerate d orbitals Fe's Mössbauer splittings were mostly 1.6 to 3 times too large."}, "notes": ["The gradients are for atoms at rest. Vzz is the tensor's principal value of largest size. A coupling is the size of eQVzz/h, for the isotope's tabulated quadrupole moment Q (Stone, IAEA, INDC(NDS)-0833, 2021). A site's number counts its element's sites in the structure's order.", "Spin–orbit coupling is left out, which can move the gradients at and beside Yb and I. In our tests it moved some heavy elements' by next to nothing, and Bi's in Bi₂Se₃ by over half.", "The gradients are those of the magnetic state, whose order, uneven filling of the orbitals or slight distortion can give a site a gradient or an asymmetry that the structure's symmetry forbids. Where it makes a site's atoms differ, the largest is given. An NQR line leaves out the hyperfine field of that order, which would split it.", "The remaining notes are on the crystal's structure and ground state.", "r²SCAN binds trivalent Yb too weakly, by about 0.6 eV for each Yb atom beyond its usual error, and divalent YbCl₂ by 0.4, in our tests against measurement. It also puts Yb's filled 4f levels too high, which narrows the gap of a compound of divalent Yb or closes it.", "Beside the open 4f shell of trivalent Ce, Eu or Yb, the gap in r²SCAN usually opens at the 4f levels, and was 4 to 8 times too narrow in our tests on five oxides.", "With spin–orbit coupling a gap in r²SCAN is usually too narrow, so it needn't be nearer the real one than the gap without.", "r²SCAN can choose the wrong magnetic order, or give one to a crystal that really has none."], "caution": "The crystal's structure or ground state is in some doubt; see the notes after the results.", "structure": {"cell": {"a": 8.692, "b": 6.16, "c": 16.409, "beta": 114.77}, "sites": [["Yb", "4e", 0.1509, 0.2337, 0.1103], ["I", "4e", 0.0729, 0.2088, 0.3573], ["I", "4e", 0.3487, 0.6534, 0.5175], ["I", "4e", 0.414, 0.5862, 0.801], ["O", "4e", 0.0671, 0.0247, 0.6866], ["O", "4e", 0.1206, 0.1587, 0.4731], ["O", "4e", 0.0928, 0.5836, 0.6705], ["O", "4e", 0.1204, 0.6724, 0.4753], ["O", "4e", 0.3396, 0.5743, 0.8888], ["O", "4e", 0.3465, 0.1857, 0.258], ["O", "4e", 0.346, 0.0498, 0.9354], ["O", "4e", 0.3643, 0.0123, 0.6359], ["O", "4e", 0.3683, 0.0255, 0.1102]], "relaxed_in": "r²SCAN", "starting_structure": "a calculated one from the Materials Project"}, "values": {"sites": {"Yb": {"Vzz_1e21_V_per_m2": null}, "I1": {"Vzz_1e21_V_per_m2": -55.9, "asymmetry": 0.09, "Vzz_axis": "at 53° to its shortest bond (to O)", "isotope": "127I", "quadrupole_coupling_size_MHz": 929, "highest_NQR_line_MHz": 278}, "I2": {"Vzz_1e21_V_per_m2": -58.4, "asymmetry": 0.14, "Vzz_axis": "at 62° to its shortest bond (to O)", "isotope": "127I", "quadrupole_coupling_size_MHz": 971, "highest_NQR_line_MHz": 290}, "I3": {"Vzz_1e21_V_per_m2": -53.0, "asymmetry": 0.09, "Vzz_axis": "at 57° to its shortest bond (to O)", "isotope": "127I", "quadrupole_coupling_size_MHz": 882, "highest_NQR_line_MHz": 264}, "O1": {"Vzz_1e21_V_per_m2": 13.3, "asymmetry": 0.14, "isotope": "17O", "quadrupole_coupling_size_MHz": 8.21, "highest_NQR_line_MHz": 2.45}, "O2": {"Vzz_1e21_V_per_m2": 15.3, "asymmetry": 0.17, "isotope": "17O", "quadrupole_coupling_size_MHz": 9.49, "highest_NQR_line_MHz": 2.83}, "O3": {"Vzz_1e21_V_per_m2": 13.6, "asymmetry": 0.25, "isotope": "17O", "quadrupole_coupling_size_MHz": 8.4, "highest_NQR_line_MHz": 2.49}, "O4": {"Vzz_1e21_V_per_m2": 14.4, "asymmetry": 0.14, "isotope": "17O", "quadrupole_coupling_size_MHz": 8.89, "highest_NQR_line_MHz": 2.66}, "O5": {"Vzz_1e21_V_per_m2": 14.5, "asymmetry": 0.22, "isotope": "17O", "quadrupole_coupling_size_MHz": 8.96, "highest_NQR_line_MHz": 2.66}, "O6": {"Vzz_1e21_V_per_m2": 15.0, "asymmetry": 0.02, "isotope": "17O", "quadrupole_coupling_size_MHz": 9.3, "highest_NQR_line_MHz": 2.79}, "O7": {"Vzz_1e21_V_per_m2": 14.1, "asymmetry": 0.35, "isotope": "17O", "quadrupole_coupling_size_MHz": 8.76, "highest_NQR_line_MHz": 2.57}, "O8": {"Vzz_1e21_V_per_m2": 14.0, "asymmetry": 0.07, "isotope": "17O", "quadrupole_coupling_size_MHz": 8.69, "highest_NQR_line_MHz": 2.6}, "O9": {"Vzz_1e21_V_per_m2": 13.7, "asymmetry": 0.05, "isotope": "17O", "quadrupole_coupling_size_MHz": 8.51, "highest_NQR_line_MHz": 2.55}}}, "ground_state": {"method": "r²SCAN", "program": "dft", "energy_above_hull_meV_per_atom": 0, "magnetic_order": "antiferromagnetic", "kind_of_order_is_decided_in_this_method": false}, "notes_on_the_results": {"notes": ["In 10²¹ V/m², Vzz comes out as +10.6 (asymmetry 0.79) at Yb. That isn't given as a value, since the f shell may be partly filled, and this calculation can't be relied on for which of its orbitals are filled.", "By Löwdin's projections, I1's p orbital along the axis of Vzz holds 1.15 electrons, and the two across it 0.82 each on average; I2's p orbital along the axis of Vzz holds 1.16 electrons, and the two across it 0.82 each on average; I3's p orbital along the axis of Vzz holds 1.17 electrons, and the two across it 0.84 each on average. These counts move charge from anions to cations, so they compare only between sites with like neighbours, and to about 0.03 electron. In our tests such counts followed large changes of a gradient, but not always those of about 10%.", "The remaining notes are on the crystal's structure and ground state.", "The magnetic order is undecided, since the lowest states are too close to rank with confidence.", "The gap depends on the order: in r²SCAN and on the same k-points, another state, with a net moment of 0.5 μB per formula unit, has a gap that is 0.05 eV narrower.", "The ground state's band edges weren't searched for again with spin–orbit coupling, so its gap with that may be too wide."]}, "run_times": {"this_property": ["r²SCAN single point with electric field gradients (52 atoms, 48 k-points, spin-polarised): 10 min on 16 vCPUs (Intel Xeon).", "r²SCAN single point (52 atoms, 48 k-points, spin-polarised): 13 min on 16 vCPUs (Intel Xeon).", "Together these used 6.0 vCPU-hours."]}}